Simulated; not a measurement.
{"step": "Ir(MeCp)(cod)* → Ir(cyclo[CCH2CH2CHCHCH2CH2CH])(MeCp)* + H*", "covered_by": "O*, 14 in the cell, or 7.7 a nm²", "abbreviations": {"MeCp": "methylcyclopentadienyl, C6H7", "cod": "1,5-cyclooctadiene, C8H12"}, "face": "Ir(211)", "about": "Part of a network of reactions for the thermal atomic layer deposition of Ir on itself. The slab was cut from the crystal at rev-vdW-DF2's lattice (a = 3.859 Å), and is 8.5 Å thick, with its lowest 50% of atoms held. It has (111) terraces three atoms wide, between (100) steps. In rev-vdW-DF2's tests of this slab with Cl, CO and an adatom, a finer k-mesh than the energies' moved an energy of adsorption by up to 0.008 eV (0.4%), a wider cell (where the site was the same) by 0.009 eV (0.5%), and more held layers by 0.02 eV (1.2%), where the percentages are of those energies' mean size.", "method": "Plane-wave PAW DFT in our DFT code. rev-vdW-DF2 made the structures and vibrations, from starts that learned potentials proposed, and r²SCAN+rVV10, optB88-vdW and RPBE are single points on those structures. optB88-vdW is close kin to rev-vdW-DF2, so their agreement shows little. RPBE has no dispersion, so it binds large fragments too weakly, to the slab and to each other. A star marks what is adsorbed. Energies are electronic, with no zero-point energy unless they say so. PET-MAD ran with D3 dispersion. The slab is Ir120, with its lowest 60 atoms held, in a cell of 1.82 nm² by 27.5 Å, with a dipole correction. Its k-mesh is 2×2 shifted for structures and 2×2 shifted for energies, which are extrapolated from a Gaussian smearing of 0.2 eV. Each energy had a search for lower electronic states. rev-vdW-DF2's also tested for a magnet, and the other methods have spin only where it found one. In a bond or a structure the slab's atoms are marked (s) and the layer's (l), and z is from the slab's highest atom under the layer alone. Atoms count as bonded within 1.22 times the sum of their covalent radii plus 0.1 Å, and hollows of different stacking aren't told apart. Wavenumbers are with the slab held still, so by the reduced mass the stretch of a bond to one of its atoms is too low, by up to about half where that atom is much the lighter. The layer is held still too, so the stretch of a heavy atom's bond to one of its light atoms can be several times too low. The layer's copies are spectators, and whatever the equation names is added to them. Every structure has that same count, which stay whole on the slab but are arranged anew, and its energy is taken against the layer alone, as its own search arranged it, which needn't be the lowest way. What is added can squeeze the spectators into the rest of a small cell, which can cost more than on a wide face at this coverage. Only a metal atom that is added, bare or in a complex, may bond to spectators, and not if one of its ligands is their like. Any other bond to one counts as another species, and so as another step. Whether such a layer would form, or last at a process's temperature, isn't tested here. Each reactant and product is at its lowest found, in a cell of its own with the whole layer. But Ir(MeCp)(cod)* was sought by landing the free molecule, so a lower form may lie behind a barrier. A path may pass through such a form, and the values still count from the given one.", "the_layer_alone_in_rev-vdW-DF2": {"copies_by_their_bonds": {"O to 2 Ir": 10, "O to 3 Ir": 4}}, "search": "The learned potential PET-MAD began 18 scans and 40 guesses with the bonds half made, tried tops in 64 further arrangements of the spectators, and refined the lowest. DFT tried 3 of its lowest paths, and a lower one may exist. Moves between sites, of the spectators too, are taken to be faster than the step.", "known_errors": ["Against 15 barriers of small molecules on Ru, Rh, Ir and NiAl, derived from measurements (three are those of functionals that match molecular beams, one of them RPBE), the mean absolute error was 0.41 eV (46% of the mean size) in rev-vdW-DF2, 0.50 (55%) in r²SCAN+rVV10, 0.35 (39%) in optB88-vdW and 0.16 (18%) in RPBE. On average rev-vdW-DF2 put the 7 from the gas 0.56 eV (77%) too low, the 5 splittings on the surface 0.29 eV (31%) too low and the 3 recombinations 0.28 eV (22%) too high. In rev-vdW-DF2, 29 differences between them of over 0.2 eV (0.87 on average) were 58% off, and 86% had the right sign. So rev-vdW-DF2 missed our pass mark (0.2 eV and 25%, with differences under 50% off and 85% right in sign). RPBE met it. Trends between faces are barely tested. No measured case had a halogen, a precursor or a large ligand, or was on Mo or a silicide.", "In all 26 whole reactions that were checked against tabulated enthalpies (of metal halides, carbonyls and RuO₄), all four methods put the way from the gaseous precursor to the film too far uphill, by a mean 1.6 to 1.9 eV a molecule (47% to 57% of the mean size). Their spread doesn't show this error, and how it's shared among the steps is unknown.", "That check is of clean faces. Among spectators only two values were checked, water's binding among O on Ru and CO's barrier to burning among O on Rh (with 0.44 of a layer, against the measured 0.5), and the mean absolute error was 0.18 eV (20% of the mean size) in rev-vdW-DF2, 0.33 (37%) in r²SCAN+rVV10, 0.18 (21%) in optB88-vdW and 0.27 (30%) in RPBE. These are too few for a pass.", "A lower arrangement may exist. A fragment that is no step's reactant has seldom had such a start.", "Of 161 random states and tops on covered faces, a search twice as long from another seed found one lower by over 0.1 eV for 29 (18%), by 1.12 eV at most, and only a higher one for 25. It found one for 1 of the 2 that had none.", "In 14 random cases with no spin in the narrower cells, VASP's r²SCAN+rVV10 gave the saddles' heights over their two ends within 0.008 eV of this program's on average (1.0% of their mean size), and 0.04 eV at worst."], "outcome": "The top is a saddle that was converged on DFT's forces, with a negative curvature along its mode. DFT relaxations from its two sides gave the structures before and after it. Those could stop at 0.05 eV/Å, so either may be a shelf and no true minimum.", "top_above_the_reactants_eV": {"covered": {"rev-vdW-DF2": 1.95, "r²SCAN+rVV10": 1.37, "optB88-vdW": 2.45, "RPBE": 4.96, "range": "3.59 eV, 134% of their mean size (1.08 eV without RPBE)"}, "clean": {"rev-vdW-DF2": 0.33, "r²SCAN+rVV10": 0.28, "optB88-vdW": 0.44, "RPBE": 0.38}}, "top_above_the_free_molecule_eV": {"covered": {"rev-vdW-DF2": -0.39, "r²SCAN+rVV10": -1.39, "optB88-vdW": -0.15, "RPBE": 4.55, "range": "5.94 eV, 367% of their mean size (1.24 eV without RPBE)", "signs": "differ, but only by RPBE's"}, "clean": {"rev-vdW-DF2": -4.04, "r²SCAN+rVV10": -4.79, "optB88-vdW": -3.81, "RPBE": -0.75}}, "rise_of_the_top_from_the_clean_face_eV": {"rev-vdW-DF2": 3.66, "r²SCAN+rVV10": 3.4, "optB88-vdW": 3.66, "RPBE": 5.29, "range": "1.89 eV, 47% of their mean size (0.26 eV without RPBE)", "signs": "agree"}, "entrance": "PET-MAD pressed the molecule through the layer onto the slab and lifted it off in several ways, and DFT relaxed only the highest point of the lowest one or two, with the height of its centre held and springs that keep its bonds from stretching far, which can raise it. A point whose layer then moved by over 0.8 Å is passed over, so the easiest way in may be lower. It lay 3.8 Å from the slab, and at -0.64 eV against the free molecule in rev-vdW-DF2. So no clear barrier over the gas was seen, but the potential may hide one further in. The layer moved by up to 0.4 Å in that relaxation, so a point further in may lie higher.", "rates": {"about": "By transition-state theory, at kT/h over the highest in free energy of the top and the two sides, with no tunnelling, diffusion or count of equivalent paths. Where two fragments meet, a constant is per site, and is to be multiplied by both coverages. The adsorbate's atoms vibrate harmonically on a rigid slab, with imaginary modes and those under 50 cm⁻¹ raised to that, which understates the entropy of what is loosely bound. They leave out the layer's own vibrations and the entropy of its arrangements. The products apart have no energy here, so no rise to them is counted.", "°C": [200, 300, 400], "forward": {"rev-vdW-DF2_zero_point_change_to_the_top_eV": -0.12, "rev-vdW-DF2_prefactor_over_the_top_at_300_°C_per_s": "3.7e+09", "log10_rate_constant_per_s": {"rev-vdW-DF2": [-9.9, -6.6, -4.2], "r²SCAN+rVV10": [-3.7, -1.5, 0.2], "optB88-vdW": [-15.3, -11.0, -8.0], "RPBE": [-42.0, -33.0, -26.7], "range": [38.3, 31.5, 26.9], "range_without_RPBE": [11.6, 9.5, 8.2]}}, "from_the_gas": {"about": "Of an ideal gas that is trapped at every collision, and then either leaves or takes this step, on 15 sites a nm². It assumes a free way to where the path begins, which may be a ready hole in the layer, so the real chance may be orders of magnitude lower.", "collisions_per_site_and_s_at_10_Pa": [4100.0, 3800.0, 3500.0], "log10_chance_per_collision_if_the_way_in_is_free": {"rev-vdW-DF2": [-4.2, -5.0, -5.5], "r²SCAN+rVV10": [0.0, 0.0, 0.0], "optB88-vdW": [-6.7, -7.0, -7.2], "RPBE": [-56.7, -48.3, -42.4], "range": [56.7, 48.3, 42.4], "range_without_RPBE": [6.7, 7.0, 7.2]}}}, "in_rev-vdW-DF2": {"apart": {"Ir(MeCp)(cod)*": "C to 1 Ir"}, "along_the_path": {"before": {"eV_against_the_top_on_the_structures_mesh": -0.63, "parting_C17–H18_Å": 1.12, "bonded": "Ir to 5 Ir; C to 1 Ir (×5)"}, "top": {"eV_against_the_top_on_the_structures_mesh": 0.0, "parting_C17–H18_Å": 1.57, "bonded": "Ir to 5 Ir; C to 1 Ir (×6); H to 1 Ir"}, "after": {"eV_against_the_top_on_the_structures_mesh": -0.34, "parting_C17–H18_Å": 2.41, "bonded": "Ir to 5 Ir; C to 1 Ir (×6); H to 2 Ir"}}, "at_the_top": {"bonds_to_the_slab_Å": {"Ir1–Ir(s)": [2.65, 2.66, 2.7, 2.74, 2.79], "C6–Ir(s)": [2.17], "C9–Ir(s)": [2.2], "C11–Ir(s)": [2.07], "C13–Ir(s)": [2.22], "C17–Ir(s)": [2.23], "H18–Ir(s)": [1.61], "C25–Ir(s)": [2.21]}, "own_bonds_Å": {"C2–C6": 1.53, "Ir1–C7": 2.16, "C6–C7": 1.55, "C7–C9": 1.5, "C9–C11": 1.5, "C6–C13": 1.52, "C11–C13": 1.49, "Ir1–C15": 2.19, "Ir1–C17": 2.27, "C15–C17": 1.43, "C17–C19": 1.52, "C19–C22": 1.53, "C22–C25": 1.51, "Ir1–C27": 2.19, "C25–C27": 1.49, "C27–C29": 1.53, "C15–C32": 1.52, "C29–C32": 1.54}, "bader_charge_e": 0.25, "bader_charges_e": {"Ir1": 0.34, "C2": 0.02, "C6": -0.08, "C7": -0.09, "C9": -0.07, "C11": -0.09, "C13": -0.08, "C15": -0.08, "C17": -0.19, "C19": 0.03, "C22": 0.03, "C25": -0.08, "C27": -0.09, "C29": 0.05, "C32": 0.04}, "work_function_eV": {"the_layer_alone": 6.82, "with_it": 5.28}, "wavenumbers_cm-1": "580i 99 124 139 153 158 171 185 214 225 240 264 267 279 305 314 320 345 353 371 383 417 432 492 500 525 588 623 641 657 665 695 706 726 773 780 803 824 853 878 884 899 926 928 950 960 966 982 985 997 1011 1017 1023 1031 1042 1065 1075 1090 1121 1131 1157 1178 1194 1209 1217 1236 1247 1251 1272 1284 1290 1300 1316 1318 1348 1353 1363 1400 1420 1435 1438 1441 1463 2035 2881 2897 2916 2926 2936 2938 2952 2965 2989 2992 2996 2996 3010 3017 3029 3036 3052 3064", "to_the_nearest_spectators_Å": ["H23–O(l) 2.13", "H16–O(l) 2.20", "H18–O(l) 2.28"], "structure_Å": "Ir1 0.00 0.00 0.76; C2 2.83 -2.98 2.32; H3 3.38 -2.06 2.57; H4 2.27 -3.30 3.22; H5 3.56 -3.76 2.10; C6 1.82 -2.76 1.18; C7 0.72 -1.81 1.71; H8 1.03 -1.44 2.70; C9 -0.55 -2.59 1.74; H10 -1.21 -2.42 2.60; C11 -0.24 -4.03 1.48; H12 -0.41 -4.73 2.32; C13 1.12 -4.07 0.87; H14 1.69 -4.96 1.14; C15 1.31 1.15 2.09; H16 2.35 0.90 1.86; C17 0.64 2.12 1.27; H18 1.69 3.22 0.90; C19 -0.31 3.13 1.89; H20 0.32 3.75 2.57; H21 -0.64 3.83 1.11; C22 -1.56 2.66 2.65; H23 -2.31 3.45 2.59; H24 -1.33 2.55 3.73; C25 -2.11 1.33 2.20; H26 -3.15 1.18 2.54; C27 -1.22 0.18 2.57; H28 -1.83 -0.72 2.62; C29 -0.34 0.28 3.82; H30 -0.12 -0.74 4.15; H31 -0.92 0.74 4.64; C32 0.98 1.04 3.57; H33 0.94 2.06 4.00; H34 1.81 0.53 4.08; Ir(s) 0.22 -1.50 -1.53; Ir(s) -0.35 1.15 -1.60; Ir(s) 2.12 0.24 -0.90; Ir(s) -2.41 0.88 0.06; Ir(s) -1.82 -1.99 0.05; Ir(s) 2.68 -2.42 -0.78; Ir(s) -1.49 -4.64 -0.04; Ir(s) 0.78 -4.20 -1.32; Ir(s) 1.46 2.88 -0.66; O(l) -2.77 4.88 1.08; O(l) 4.48 0.74 1.36; O(l) 3.91 3.38 1.38"}}, "notes": ["Ir(MeCp)(cod)* is bound differently on the clean face (Ir to 4 Ir; C to 1 Ir (×6)), so the two faces' values are of unlike states."], "doubts": ["Some of these results are doubtful; see the notes after them."], "notes_on_the_results": {"doubts": ["In rev-vdW-DF2 1 of 5 starts of Ir(MeCp)(cod)* didn't stay as they were. The lowest of those became Ir(cod)* + (MeCp)*, 0.62 eV below the given state, which may be short-lived.", "Ir(MeCp)(cod)* on the clean face has a ring that lies on the slab, and holds its Ir by only one carbon, so it's well on the way to splitting."]}, "run_times": ["a search for a fragment's layers with the learned potential PET-MAD (158 atoms): 4,424 s on 16 vCPUs (AMD EPYC).", "anneals by molecular dynamics, and relaxations with a learned potential, and not DFT (134 atoms): 85 s on one shared H100.", "relaxations with a learned potential, and not DFT (134 atoms): 1 s on one shared H100.", "rev-vdW-DF2 relaxation of a slab in our DFT code, 4 runs (134 atoms): 183 to 268 s each on 16 vCPUs (AMD EPYC, Intel Xeon).", "rev-vdW-DF2 single point on a slab in our DFT code, with a search for lower electronic states, 4 runs (134 to 168 atoms): 111 to 935 s each on 16 vCPUs (AMD EPYC, Intel Xeon).", "a search for a fragment's poses with the learned potential PET-MAD (154 atoms): 2,899 s on 16 vCPUs (Intel Xeon).", "a search for a step's saddles with the learned potential PET-MAD, 2 runs (154 to 168 atoms): 1,664 to 3,052 s each on 16 vCPUs (AMD EPYC).", "a search for a fragment's poses among spectators with the learned potential PET-MAD (168 atoms): 2,429 s on 16 vCPUs (AMD EPYC).", "rev-vdW-DF2 search for a saddle and its ends in our DFT code, with the learned potential PET-MAD choosing the steps (168 atoms): 8,585 s on 16 vCPUs (Intel Xeon).", "r²SCAN+rVV10 single point on a slab in our DFT code, with a search for lower electronic states, 2 runs (134 to 168 atoms): 325 to 823 s each on 16 vCPUs (AMD EPYC, Intel Xeon).", "optB88-vdW single point on a slab in our DFT code, with a search for lower electronic states, 2 runs (134 to 168 atoms): 116 to 332 s each on 16 vCPUs (AMD EPYC, Intel Xeon).", "RPBE single point on a slab in our DFT code, with a search for lower electronic states, 2 runs (134 to 168 atoms): 94 to 224 s each on 16 vCPUs (AMD EPYC, Intel Xeon).", "rev-vdW-DF2 force constants of an adsorbate by finite differences in our DFT code, 6 runs (168 atoms): 1,550 to 3,930 s each on 16 vCPUs (AMD EPYC, Intel Xeon)."]}